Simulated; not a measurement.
{"formula": "RuOBr2", "space_group": "Immm", "property": "a calculation that gave no result", "of": {"calculation": "magnetocrystalline anisotropy", "settings": {"functional": "r2SCAN", "self-consistent": false}}, "method": {"name": "magnetocrystalline anisotropy, for the crystal as relaxed in r²SCAN+rVV10", "program": "dft"}, "notes": ["The remaining notes are on the crystal's structure and ground state.", "Without a U, the gap in r²SCAN+rVV10 of a compound with moments on an open d shell can be several times too narrow.", "r²SCAN+rVV10 can choose the wrong magnetic order, or give one to a crystal that really has none."], "caution": "The crystal's structure or ground state is in some doubt; see the notes after the results.", "structure": {"cell": {"a": 3.679, "b": 3.714, "c": 12.091}, "sites": [["Ru", "2a", 0, 0, 0], ["O", "2b", 0, 0.5, 0.5], ["Br", "4j", 0.5, 0, 0.3575]], "relaxed_in": "r²SCAN+rVV10", "starting_structure": "a calculated one from the Open Quantum Materials Database"}, "ground_state": {"method": "r²SCAN+rVV10", "program": "dft", "energy_above_hull_meV_per_atom": 0, "magnetic_order": "antiferromagnetic"}, "notes_on_the_results": {"notes": ["The anisotropy is not settled, since second variation couldn't be solved, and self-consistent runs alone aren't made for an order of so low a symmetry. The finest k-mesh has 108 points, with a smearing of 0.05 eV.", "The remaining notes are on the crystal's structure and ground state.", "The ground state leaves out spin–orbit coupling, which is strong on Ru, and can change or remove the moments, and with them the order and any gap."]}, "run_times": {"this_calculation": ["r²SCAN single point with force-theorem magnetic anisotropy, stopped by an error (8 atoms, 108 k-points, spin-polarised): 24 s on 16 vCPUs (Intel Xeon).", "r²SCAN single point (8 atoms, 108 k-points, spin-polarised): 36 s on 4 vCPUs (Intel Xeon).", "pymatgen, Ewald sums of magnetic dipoles: 1 s on 4 vCPUs (Intel Xeon).", "Together these used 8.9 vCPU-minutes."]}}